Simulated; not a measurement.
{"formula": "C6H4BaN2O5", "space_group": "P-1", "property": "orbital make-up of the electronic states", "method": {"name": "r²SCAN+rVV10, with Löwdin's projections of the states", "program": "our DFT code", "known_error": "In our tests on 61 crystals, our DFT code and VASP agreed within 0.05 eV on a centre and 1 point on a share nine times in ten, but another choice of orbitals often changes a share by 10 to 60% of itself, and typically moves a centre by 0.1 eV, or by 0.3 for an early metal's d and 0.7 for a metal's p."}, "notes": ["Our DFT code projects the states on free atoms' orbitals, made orthogonal by Löwdin's method, and our own script averages over energy, so counts and shares are approximate.", "A shell's centre is the mean energy of the middle 80% of its filled states, over all its element's atoms, and its marks are the means around their 10% and 90% points. Its count includes its share of the bonds, so a formally empty shell has one too.", "What a shell has below the lowest energy that is counted, as in the 2s bands of N, O and F, is left out, so its count can be short.", "Energies are from the valence-band top, and states are counted down to −12 eV, or −17 for Ba 5p. A shell may have gaps between its marks, so its centre is a mean and needn't be a level. Weight in a distant band can pull a mark far out, and the centre too.", "The shares of the highest filled and the lowest empty state are means over any states that are degenerate with them. Those within 0.3 eV can differ, since a flatter band nearby can outweigh that state.", "The rest of the states lies in shells that aren't named, such as most elements' outer s, or in no orbital, as between the atoms. Most metals' empty p shells aren't projected on, so their neighbours' counts and shares take in part of that weight.", "The empty d shell of Ba is projected on for the shares, and not for the counts.", "The d shell of Ba is wide enough to take in part of the neighbours' states, so its weight in the filled states can be too high.", "These states are calculated without spin–orbit coupling, which would split Ba 5p.", "The remaining notes are on the crystal's structure and ground state.", "The gap in r²SCAN+rVV10 is typically 20 to 30% too narrow, by our tests."], "values": {"filled_shells": {"Ba 5p": {"electrons_per_atom": 6.0, "centre_eV": -10.13, "lower_mark_eV": -10.7, "upper_mark_eV": -8.3}, "C 2p": {"electrons_per_atom": 2.7, "centre_eV": -4.52, "lower_mark_eV": -9.5, "upper_mark_eV": -0.6}, "O 2p": {"electrons_per_atom": 4.6, "centre_eV": -2.84, "lower_mark_eV": -8.0, "upper_mark_eV": -0.3}, "N 2p": {"electrons_per_atom": 2.7, "centre_eV": -4.88, "lower_mark_eV": -9.1, "upper_mark_eV": -0.6}, "H 1s": {"electrons_per_atom": 0.7, "centre_eV": -5.32, "lower_mark_eV": -9.5, "upper_mark_eV": -2.3}}, "shares_within_0.3_eV_of_the_valence_band_top_percent": {"O 2p": 65, "C 2p": 25, "N 2p": 5, "H 1s": 1, "Ba 5d": 1, "the rest": 3}, "shares_within_0.3_eV_of_the_conduction_band_bottom_percent": {"C 2p": 37, "O 2p": 29, "N 2p": 27, "Ba 5d": 2, "the rest": 4}, "shares_of_the_highest_filled_state_percent": {"C 2p": 95, "N 2p": 2, "O 2p": 1, "the rest": 1}, "shares_of_the_lowest_empty_state_percent": {"C 2p": 59, "N 2p": 18, "O 2p": 16, "Ba 5d": 2, "the rest": 4}}, "structure": {"cell": {"a": 5.577, "b": 7.897, "c": 9.776, "alpha": 94.11, "beta": 106.26, "gamma": 97.04}, "sites": [["Ba", "2i", 0.1803, 0.2837, 0.4484], ["C", "2i", 0.0648, 0.2348, 0.9089], ["C", "2i", 0.1131, 0.1956, 0.0491], ["C", "2i", 0.1407, 0.6814, 0.1468], ["C", "2i", 0.1881, 0.616, 0.2911], ["C", "2i", 0.229, 0.6893, 0.9215], ["C", "2i", 0.2947, 0.6479, 0.0614], ["O", "2i", 0.0087, 0.6001, 0.3464], ["O", "2i", 0.2235, 0.0152, 0.6297], ["O", "2i", 0.3722, 0.7736, 0.6352], ["O", "2i", 0.3791, 0.9886, 0.3518], ["O", "2i", 0.3986, 0.5679, 0.3446], ["N", "2i", 0.0261, 0.7639, 0.8651], ["N", "2i", 0.4069, 0.9346, 0.6383], ["H", "2i", 0.1839, 0.2016, 0.8437], ["H", "2i", 0.2718, 0.1303, 0.0962], ["H", "2i", 0.3378, 0.6576, 0.8495], ["H", "2i", 0.4579, 0.5853, 0.1033]], "relaxed_in": "r²SCAN+rVV10", "starting_structure": "a measured one from the Crystallography Open Database"}, "ground_state": {"method": "r²SCAN+rVV10", "program": "our DFT code", "energy_above_hull_meV_per_atom": 395, "magnetic_order": "none"}, "notes_on_the_results": {"notes": ["The highest energy at which Ba 5p holds most of the states is −9.99 eV, and the next band begins 0.25 eV above that."]}, "run_times": {"this_property": ["Our DFT code, r²SCAN+rVV10 single point with density of states, 2 runs (36 atoms, 60 k-points, 462-point k-mesh for the density of states): 71 to 78 s each on 16 vCPUs (AMD EPYC).", "Of these, the runs added for the analysis of the shells (methods run: r²SCAN+rVV10) used 21 vCPU-minutes.", "Of these, the runs added for the analysis of the band edges (methods run: r²SCAN+rVV10) used 19 vCPU-minutes.", "A calculation may also rest on runs that weren't added for it."]}}